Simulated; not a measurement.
{"formula": "Mg2Si2AsP3", "space_group": "C2", "property": "point defect", "of": {"defect": "O on P's site", "site": ["P", "2b", 0, 0.7171, 0.5]}, "method": {"name": "r²SCAN supercell at one k-point, searched from several starting structures in PBEsol, corrected for its size, and set against HSE06's band edges", "program": "VASP 6.6.1, with our DFT code for the band edges and the permittivity, and pydefect 0.10.1 for the correction", "known_error": "Twenty donors' levels were 0.15 eV from measured ones on average, but the seven deeper than 0.1 eV were 0.4 off and the worst 1.4; formation energies were 0.5 eV off for Schottky and Frenkel pairs, nearly all in halides, and a like calculation of neutral oxygen vacancies was 0.8 eV off."}, "notes": ["Charges from +1 to −1 were calculated, in a supercell of 48 atoms whose images lie 10.5 Å apart. There, at one mean-value k-point, away from Γ, VASP relaxed eleven defect structures with PBEsol, and then, with r²SCAN, the best at each charge that the defect held. A relaxation stops, often at its first step in the second functional, once it is predicted to gain under 4 meV more in the first or 8 meV in the second, and that gain is counted. One that runs out of steps may have up to 50 meV left. The size correction (after Kumagai and Oba) uses a static permittivity of 10.2 to 10.6 by axis. Of two sites it is on the one that is lowest at a charge of +1, by 0.08 eV in PBEsol. Its other charges were started only there, and on another site its levels may differ.", "O₂ is taken as no richer than at 1000 K and 1 bar, and all else is at 0 K.", "Only the nearest neighbours are listed, so longer bonds may be left out.", "The remaining notes are on the crystal's structure and ground state.", "The gap in r²SCAN is typically 20 to 30% too narrow, by our tests."], "values": {"host_band_gap_eV": 1.93, "stable_charges": [1, 0, -1], "transition_levels": [{"charges": "+1/0", "above_valence_band_eV": 1.12, "below_conduction_band_eV": 0.81}, {"charges": "0/-1", "above_valence_band_eV": 1.45, "below_conduction_band_eV": 0.48}], "formation_energy_with_fermi_level_at_valence_band_top_eV": {"+1": 1.09, "0": 2.21, "-1": 3.66}, "formation_energy_with_fermi_level_in_mid_gap_eV": 2.06, "growth_for_these_energies": {"favours_the_defect": "most", "chemical_potentials_from_elements_at_0_K_eV": {"O": -4.79, "P": -0.46}, "in_equilibrium_with": ["elemental Si", "solid MgSiAs₂ from the Materials Project", "solid Mg₂SiO₄ from the Materials Project"]}, "unpaired_electrons": {"+1": 0, "0": 1, "-1": 0}, "capture_of_a_carrier": {"charge_before": 0, "captures": "hole", "zero_phonon_line_eV": 1.12, "relaxation_energy_eV": 0.45, "mean_phonon_energy_meV": 31, "huang_rhys_factor": 14.5, "classical_barrier_to_nonradiative_capture_eV": 0.25, "emission_peak_if_radiative_eV": 0.67, "emission_width_at_300_K_eV": 0.38}}, "structure": {"cell": {"a": 11.771, "b": 5.752, "c": 5.788, "beta": 118.86}, "sites": [["Mg", "4c", 0.129, 0, 0.8723], ["Si", "4c", 0.127, 0.512, 0.3821], ["As", "2a", 0, 0.2937, 0], ["P", "2b", 0, 0.7171, 0.5], ["P", "4c", 0.2502, 0.2594, 0.7063]], "relaxed_in": "r²SCAN", "starting_structure": "a calculated one from the Open Quantum Materials Database"}, "ground_state": {"method": "r²SCAN", "program": "our DFT code", "energy_above_hull_meV_per_atom": 3, "magnetic_order": "none"}, "notes_on_the_results": {"notes": ["Aligned by the mean electrostatic potential, HSE06's valence-band top lies 0.29 eV below r²SCAN's, and its conduction-band bottom 0.07 eV above r²SCAN's, whose gap is 1.58 eV with the supercell's settings. Unless it is said below, a deep level stays put while those edges move, so its depth changes by that edge's shift.", "At a charge of +1, it has 1 Si at 1.68 Å and 2 Mg at 2.05 to 2.08 Å, where P had 2 Si at 2.25 Å and 2 Mg at 2.54 Å (of which 1 Si is now 3.40 Å away), and lies 0.6 Å off the site. At a charge of 0, with one unpaired electron and 51% of the atoms' spin on one Si, it has 1 Si at 1.68 Å and 2 Mg at 2.05 Å, where P had 2 Si at 2.25 Å and 2 Mg at 2.54 Å (of which 1 Si is now 3.20 Å away), and lies 0.7 Å off the site. At a charge of −1, it has 1 Si at 1.66 Å and 2 Mg at 2.02 to 2.05 Å, where P had 2 Si at 2.25 Å and 2 Mg at 2.54 Å (of which 1 Si is now 3.11 Å away), and lies 0.9 Å off the site, and one Mg atom has moved 0.9 Å towards the defect's site.", "These energies put the crystal 3 meV per atom above its competing phases of other formulas, which is within the functional's error, so it is taken as level with them, which narrows the chemical potentials' range or fixes them.", "At a charge of 0 the defect can capture a hole from the valence-band top, which frees 1.12 eV. The atoms then move, by 2.7 amu^½ Å in mass-weighted distance, and give 0.45 eV to phonons, so the emission peaks at 0.67 eV. Of that relaxation, 0.05 eV is the correction for the cell's size, mostly for the ions' polarisation beyond it. The motion and its forces are only those within the cell. By the forces that set off that motion, the phonons' mean energy is 31 meV, and so the Huang–Rhys factor is 14. That makes the band 0.28 eV wide at half its height in the cold, and 0.38 eV at 300 K. The two states' parabolas cross 0.25 eV up, which is the classical barrier to capture without light. Any error in HSE06's gap passes into these energies. Stiff modes rule the phonons' mean energy, so the Huang–Rhys factor is a lower bound. In our tests in GaN, this method's emission peaks were 0.15 to 0.9 eV too low."]}, "run_times": {"this_property": ["Our DFT code, r²SCAN single point (8 atoms, 60 k-points): 11 s on 4 vCPUs (AMD EPYC).", "Our DFT code, HSE06 single point with band energies (8 atoms, 60 k-points, bands at 4 k-points): 62 s on 16 vCPUs (AMD EPYC).", "Our DFT code, r²SCAN single point with band energies (8 atoms, 5×5×5 k-mesh, bands at 4 k-points): 10 s on 4 vCPUs (AMD EPYC).", "Our DFT code, r²SCAN DFPT Γ-point phonons, permittivity and Born charges with their ground state (8 atoms, 96 k-points, further k-points of its own for the field's response): 38 s on 16 vCPUs (AMD EPYC).", "pydefect, finite-size charge corrections, 12 runs: 2 to 3 s each on 4 vCPUs (AMD EPYC), summing to 34 s.", "Its runs, timed or not, include those on the perfect crystal, and any on an element, but not those behind its hull of competing phases."]}}